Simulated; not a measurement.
{"formula": "CsEr2Cu3S5", "space_group": "Cmcm", "property": "electronic permittivity and Born charges", "method": {"name": "HSE06 perturbation theory, with the ions held, on the structure from r²SCAN", "program": "our DFT code", "known_error": "In our tests of HSE06 on 19 crystals without moments, the electronic permittivity was typically 2% from the measured one, and at worst 35% too low, but no tested crystal had 4f in the core."}, "notes": ["The remaining notes are on the crystal's structure and ground state.", "Er is calculated as trivalent, with its 4f electrons held in the core, so their moment and levels are left out. Its PAW file is pslibrary's, regenerated with an added f projector that was set by agreement with VASP.", "r²SCAN puts Cu's and Ag's filled d levels too high, so such a compound's gap is typically 0.6 to 1.1 eV too narrow, and can close."], "caution": "Some of these results are doubtful; see the notes after them.", "structure": {"cell": {"a": 3.925, "b": 13.977, "c": 16.665}, "sites": [["Cs", "4c", 0, 0.0634, 0.25], ["Er", "8f", 0, 0.1929, 0.5921], ["Cu", "4c", 0, 0.3445, 0.25], ["Cu", "8f", 0, 0.4173, 0.5364], ["S", "4c", 0, 0.7692, 0.25], ["S", "8f", 0, 0.1695, 0.0676], ["S", "8f", 0, 0.4366, 0.1084]], "relaxed_in": "r²SCAN", "starting_structure": "a measured one from the Crystallography Open Database"}, "values": {"electronic_permittivity": null, "refractive_index": null, "principal_refractive_indices": null, "birefringence": null, "reflectance_below_the_gap": null, "electronic_polarisability_Å3_per_formula_unit": null, "electronic_permittivity_tensor": null, "born_charges_e": null}, "ground_state": {"method": "r²SCAN", "program": "our DFT code", "energy_above_hull_meV_per_atom": 0, "magnetic_order_without_4f_moments": "none"}, "notes_on_the_results": {"notes": ["The numbers that follow are only as calculated, and are too unsure to count as results. The response to a field didn't converge with the k-points of our usual mesh, and a run on a finer one gave no result.", "Electronic permittivity ε∞, with the ions held: 6.03 along a, 5.75 along b and 6.19 along c, with a mean of 5.99. Well below the gap and above the vibrations, the mean gives a refractive index of 2.447, and the birefringence is 0.090.", "Born charges in e, as means over directions, with their range over an element's sites: Cs +1.47, Er +3.84, Cu +0.75 to +0.77, S −2.31 to −2.25.", "The structure's stability wasn't tested in HSE06. In r²SCAN a vibration at Γ is imaginary, at 57i cm⁻¹."]}, "run_times": {"this_property": ["Our DFT code, HSE06 single point (22 atoms, 12 k-points): 2.1 min on 16 vCPUs (Intel Xeon).", "Our DFT code, HSE06 DFPT permittivity and Born charges with their ground state (22 atoms, 12 k-points): 27 min on 32 vCPUs (Intel Xeon).", "Our DFT code, r²SCAN DFPT permittivity and Born charges with their ground state, 2 runs (22 atoms): 5.1 min (12 k-points) and 15 min (48 k-points, 336-point k-mesh for the field's response in a reduced basis) on 16 vCPUs (Intel Xeon).", "Our DFT code, HSE06 DFPT permittivity and Born charges with their ground state, unfinished (22 atoms, 40 k-points): 10 h on 32 vCPUs (Intel Xeon).", "Together these used 340 vCPU-hours."]}}